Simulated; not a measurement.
{"material": "amorphous SiO₂/largely crystalline HfO₂ with an oxide layer of 75% Lu and 25% Ho", "family": "dipole layers between amorphous silica and largely crystalline hafnia", "design": {"dopant": "Ho", "codopant": "Lu", "share": 75}, "added_cations_1e14_per_cm2": {"Ho": 1.81, "Lu": 5.44}, "method": "Learned potentials made this structure. NEP89 quenched the two films, and PET-MAD relaxed them, and then, with every mass set to 25 u, melted the middle of the stack at 5000 K, held it at 3200 K for 4.5 ps, cooled it to 1400 K in 9 ps and then to 100 K, and relaxed it. r²SCAN in our DFT code at 500 eV (PAW, Γ point, dipole correction) then relaxed it for up to 12 steps, towards 0.12 eV/Å. Atoms tagged 0 stayed where the potentials put them, and those tagged 2 moved as one body. The undoped stacks' and crystalline oxides' values were calculated beforehand in our DFT code, with the same PAW files. A threshold shift is the vacuum step of a blank, which is the same stack with a layer of HfO₂, less this stack's. The learned potential is poor for open 4f shells, so it melted Y in place of Ho, and only the DFT relaxation tells the two apart. There Ho is trivalent, with its 4f electrons held in the core, so their levels are left out of the gap.", "check_against_measurements": "This method missed its check: for six elements, differences between mean shifts were 0.32 V off, where 0.25 was allowed and predicting no change gives 0.44. That supports a large change's direction, and not its size. The other quantities are unchecked. No measured shift was compared for Ho. No measured shift was compared for Lu.", "limits": "There is no silicon channel, gate metal or fixed charge, and the layer was put at the interface by hand. The potentials have no explicit long-range electrostatics. PET-MAD's energies favour large dipoles more than r²SCAN's do, so it probably exaggerates differences between layers. The slab's free faces can set its gap. The melt's height is fixed by an assumed volume for each oxide, which the added thickness mostly repeats.", "note": "This is one small glass. Its step scatters from glass to glass by 0.6 to 1.2 V, depending on the layer, so only the mean of many is a prediction. A state's shares are as our DFT code divides it among the atoms, and another division would give other shares.", "caution": "Some of these results are doubtful; see the notes after them.", "zero_of_the_shifts": "The blank only adds HfO₂ to HfO₂, which should shift nothing, yet its vacuum step lies 0.26 ± 0.05 V from that of the stack with no layer, for an unknown cause. So the zero of these shifts is unsure by about that much, and those from the blank were mostly more negative than the measured ones. This layer's mean shift is negative from the blank and positive from the stack with no layer, so the calculation doesn't show which way it moves a threshold.", "threshold_shift_of_all_cells_V": {"mean": -0.136, "standard_error": 0.077, "cells": 128, "mean_from_the_stack_with_no_layer": 0.129}, "r2SCAN": {"vacuum_step_hafnia_less_silica_eV": -1.382, "slab_gap_eV": 4.352, "highest_filled_state_shares": {"Si": 0.01, "O": 0.86, "Hf": 0.01, "Lu": 0.11, "Ho": 0.01}, "lowest_empty_state_shares": {"Si": 0.0, "O": 0.42, "Hf": 0.55, "Lu": 0.01, "Ho": 0.02}, "threshold_shift_V": -0.459, "largest_force_left_eV_per_angstrom": 0.116, "dopants": {"Ho": {"effective_coordination_number": 5.06, "oxygen_bond_angstrom": 2.25, "share_of_its_oxygens_on_Si": 0.5, "share_of_its_oxygens_on_Hf": 0.4}, "Lu": {"effective_coordination_number": 5.13, "oxygen_bond_angstrom": 2.183, "share_of_its_oxygens_on_Si": 0.61, "share_of_its_oxygens_on_Hf": 0.35}}, "Si_O_Si_bridges": 42, "oxygens_on_one_Si": 13, "O_O_bonds": 0}, "structure_from_the_learned_potentials": {"cell_angstrom": [10.5, 10.5, 29.0], "elements": "Si O O O O Si Si O O O Si O Si O O Si Si O Si Si O O O O O O O Si O O Si O O O O O O O Si O Si Si O O Si O Si O O O O Si O O O O Si O O O Si O O Si O O Si O O Si Si Si O O O O Hf O O Hf Hf O O O O O Hf O O O O O Hf O O O Hf O O O O O O Hf O O Hf Hf Hf O O O O O Hf O O Hf Hf Hf O O Hf O O Hf O O O O Hf Hf O O Hf O Hf O Hf Hf O Hf Hf O Lu O Lu O O O O O Lu O O O O Ho O O Lu Ho Lu Lu", "tags": "11111010010010001101010101001101001111001001101010010010000111100101101111211121121112111212112221221111212212122111111222222121212211222212222211111111111111111111", "positions_angstrom": [[9.756, 2.964, 12.52], [8.069, 9.364, 12.471], [0.792, 3.21, 12.174], [7.484, 6.43, 12.64], [9.16, 4.414, 13.072], [1.683, 9.349, 5.943], [9.186, 6.828, 9.629], [3.358, 4.165, 8.538], [4.925, 0.256, 5.7], [8.547, 8.185, 10.213], [9.61, 0.079, 6.127], [5.833, 0.377, 8.167], [3.414, 1.674, 11.374], [0.012, 7.313, 8.819], [5.95, 8.423, 5.371], [5.747, 9.278, 8.437], [8.112, 1.823, 10.049], [2.177, 5.176, 13.177], [7.364, 8.308, 6.215], [6.198, 2.175, 12.353], [2.105, 6.207, 7.786], [0.244, 4.706, 16.157], [8.967, 1.576, 5.949], [3.25, 3.204, 11.836], [4.511, 8.769, 7.492], [5.276, 8.874, 9.957], [7.072, 8.589, 7.798], [4.584, 9.181, 5.898], [8.315, 0.21, 10.216], [2.545, 8.651, 10.531], [1.116, 0.447, 8.248], [4.832, 1.195, 12.047], [8.209, 4.13, 6.639], [3.106, 8.949, 5.22], [10.141, 6.915, 13.128], [5.482, 0.275, 18.01], [6.713, 2.246, 10.764], [1.39, 7.229, 15.057], [8.014, 2.541, 6.871], [8.266, 6.064, 8.54], [5.253, 3.169, 16.302], [0.682, 6.831, 7.414], [0.907, 7.991, 6.336], [10.449, 9.562, 11.617], [8.923, 9.478, 11.097], [1.533, 2.036, 8.233], [1.55, 9.776, 11.205], [8.243, 2.182, 8.443], [1.823, 5.028, 10.436], [2.145, 10.183, 7.255], [6.48, 2.259, 6.463], [0.581, 8.045, 13.848], [10.131, 0.107, 7.685], [10.202, 5.732, 6.758], [6.96, 1.027, 13.215], [7.892, 6.78, 6.046], [8.597, 5.654, 6.99], [3.987, 2.076, 7.273], [8.492, 9.428, 5.807], [9.432, 5.837, 10.878], [2.004, 4.256, 11.902], [3.819, 6.534, 9.721], [9.188, 2.488, 11.078], [5.31, 1.259, 6.904], [0.48, 10.253, 5.249], [3.567, 1.747, 9.773], [3.064, 2.584, 8.471], [1.146, 10.489, 9.755], [9.183, 8.243, 17.904], [2.675, 5.5, 9.106], [3.965, 7.896, 10.582], [8.991, 5.976, 12.452], [3.699, 9.335, 16.209], [8.235, 5.781, 15.247], [2.001, 9.336, 21.966], [9.116, 0.269, 18.205], [7.319, 9.516, 18.238], [0.223, 8.041, 20.006], [9.0, 9.336, 21.965], [3.653, 9.383, 18.228], [1.99, 6.875, 19.64], [3.752, 9.01, 23.779], [7.482, 9.998, 16.148], [7.36, 8.034, 19.768], [1.939, 0.253, 18.194], [1.997, 1.363, 21.765], [0.297, 4.235, 18.28], [3.672, 5.492, 20.124], [2.053, 5.571, 18.046], [5.5, 4.084, 21.965], [7.237, 2.78, 19.72], [9.001, 4.088, 21.968], [5.547, 6.961, 19.611], [5.588, 8.316, 18.053], [3.75, 1.317, 23.719], [0.249, 6.569, 23.73], [3.752, 10.449, 22.249], [7.338, 5.479, 20.09], [7.251, 6.568, 23.725], [2.002, 4.088, 21.964], [3.938, 4.139, 16.344], [7.207, 0.23, 20.012], [3.787, 0.211, 20.038], [5.455, 1.52, 19.623], [0.253, 3.758, 23.778], [6.7, 3.923, 16.063], [5.5, 7.864, 23.355], [0.25, 10.451, 22.25], [7.25, 4.297, 18.382], [7.249, 3.758, 23.78], [0.264, 0.267, 20.175], [0.25, 9.012, 23.778], [8.998, 1.364, 21.768], [3.786, 2.75, 19.876], [3.678, 4.266, 18.487], [4.994, 1.931, 15.385], [5.399, 9.278, 14.073], [8.976, 1.655, 19.62], [9.026, 6.892, 19.672], [9.0, 7.864, 23.356], [9.002, 6.615, 21.771], [3.752, 6.568, 23.727], [5.5, 2.612, 23.354], [5.498, 1.363, 21.769], [0.25, 1.318, 23.721], [2.0, 1.646, 19.641], [7.249, 9.009, 23.779], [8.969, 5.62, 18.067], [5.498, 6.611, 21.772], [5.432, 2.925, 17.952], [9.0, 2.613, 23.354], [2.0, 7.865, 23.359], [1.99, 3.067, 18.122], [5.514, 5.456, 18.272], [0.251, 5.203, 22.256], [5.501, 9.334, 21.963], [3.751, 5.202, 22.254], [7.251, 1.317, 23.726], [0.286, 9.513, 18.594], [7.251, 5.2, 22.253], [1.999, 6.615, 21.774], [2.001, 2.613, 23.351], [7.252, 10.451, 22.252], [3.75, 3.759, 23.779], [8.925, 3.785, 15.438], [3.743, 7.97, 19.756], [5.434, 10.478, 15.76], [1.763, 8.775, 13.01], [0.267, 5.463, 20.007], [8.972, 3.124, 17.719], [6.076, 3.588, 13.058], [1.848, 8.253, 18.085], [8.559, 10.467, 14.317], [0.158, 2.757, 19.752], [4.287, 6.331, 14.743], [2.374, 0.541, 11.882], [9.469, 2.059, 13.875], [9.736, 6.89, 16.164], [4.502, 7.905, 12.094], [10.02, 8.927, 14.732], [3.582, 8.219, 14.263], [6.237, 5.49, 14.123], [5.95, 9.636, 12.184], [2.427, 5.313, 15.227]]}, "structure_after_r2SCAN": {"cell_angstrom": [10.5, 10.5, 29.0], "elements": "Si O O O O Si Si O O O Si O Si O O Si Si O Si Si O O O O O O O Si O O Si O O O O O O O Si O Si Si O O Si O Si O O O O Si O O O O Si O O O Si O O Si O O Si O O Si Si Si O O O O Hf O O Hf Hf O O O O O Hf O O O O O Hf O O O Hf O O O O O O Hf O O Hf Hf Hf O O O O O Hf O O Hf Hf Hf O O Hf O O Hf O O O O Hf Hf O O Hf O Hf O Hf Hf O Hf Hf O Lu O Lu O O O O O Lu O O O O Ho O O Lu Ho Lu Lu", "tags": "11111010010010001101010101001101001111001001101010010010000111100101101111211121121112111212112221221111212212122111111222222121212211222212222211111111111111111111", "positions_angstrom": [[9.722, 3.048, 12.41], [8.046, 9.4, 12.419], [0.752, 3.252, 12.067], [7.431, 6.53, 12.42], [9.114, 4.5, 12.939], [1.683, 9.349, 5.943], [9.176, 6.862, 9.6], [3.358, 4.165, 8.538], [4.925, 0.256, 5.7], [8.516, 8.219, 10.152], [9.61, 0.079, 6.127], [5.833, 0.377, 8.167], [3.367, 1.723, 11.362], [0.012, 7.313, 8.819], [5.95, 8.423, 5.371], [5.747, 9.278, 8.437], [8.035, 1.843, 10.019], [2.075, 5.278, 13.065], [7.364, 8.308, 6.215], [6.138, 2.283, 12.278], [2.105, 6.207, 7.786], [0.18, 4.928, 15.855], [8.967, 1.576, 5.949], [3.2, 3.264, 11.792], [4.511, 8.769, 7.492], [5.285, 8.866, 9.936], [7.072, 8.589, 7.798], [4.584, 9.181, 5.898], [8.186, 0.226, 10.198], [2.57, 8.721, 10.401], [1.116, 0.447, 8.248], [4.789, 1.274, 12.042], [8.209, 4.13, 6.639], [3.106, 8.949, 5.22], [10.056, 7.014, 13.121], [5.497, 0.49, 17.659], [6.634, 2.306, 10.683], [1.412, 7.432, 14.862], [8.014, 2.541, 6.871], [8.266, 6.064, 8.54], [5.234, 3.331, 15.977], [0.682, 6.831, 7.414], [0.907, 7.991, 6.336], [10.394, 9.617, 11.557], [8.88, 9.509, 11.037], [1.533, 2.036, 8.233], [1.546, 9.781, 11.187], [8.243, 2.182, 8.443], [1.76, 5.058, 10.374], [2.145, 10.183, 7.255], [6.48, 2.259, 6.463], [0.564, 8.189, 13.668], [10.131, 0.107, 7.685], [10.202, 5.732, 6.758], [6.943, 1.142, 13.117], [7.892, 6.78, 6.046], [8.597, 5.654, 6.99], [3.987, 2.076, 7.273], [8.492, 9.428, 5.807], [9.496, 5.906, 10.847], [1.952, 4.308, 11.832], [3.826, 6.521, 9.716], [9.127, 2.504, 11.02], [5.31, 1.259, 6.904], [0.48, 10.253, 5.249], [3.569, 1.749, 9.768], [3.064, 2.584, 8.471], [1.117, 10.52, 9.755], [9.172, 8.446, 17.548], [2.675, 5.5, 9.106], [3.948, 7.913, 10.524], [8.942, 6.071, 12.369], [3.671, 9.608, 15.893], [8.149, 5.968, 14.974], [2.004, 9.601, 21.578], [9.122, 0.49, 17.836], [7.315, 9.734, 17.907], [0.222, 8.289, 19.63], [9.003, 9.601, 21.577], [3.643, 9.631, 17.882], [1.995, 7.119, 19.25], [3.755, 9.275, 23.391], [7.497, 10.19, 15.872], [7.354, 8.274, 19.424], [1.933, 0.492, 17.813], [2.0, 1.628, 21.377], [0.288, 4.461, 17.951], [3.669, 5.745, 19.745], [2.067, 5.792, 17.647], [5.504, 4.349, 21.577], [7.223, 3.025, 19.387], [9.004, 4.353, 21.58], [5.542, 7.193, 19.226], [5.596, 8.524, 17.676], [3.753, 1.582, 23.331], [0.252, 6.834, 23.342], [3.755, 10.714, 21.86], [7.324, 5.734, 19.716], [7.254, 6.833, 23.336], [2.005, 4.352, 21.576], [3.918, 4.273, 16.043], [7.22, 0.482, 19.644], [3.776, 0.459, 19.661], [5.458, 1.751, 19.258], [0.256, 4.023, 23.39], [6.665, 4.104, 15.749], [5.503, 8.128, 22.967], [0.253, 10.716, 21.862], [7.231, 4.524, 18.051], [7.252, 4.023, 23.392], [0.269, 0.509, 19.782], [0.253, 9.276, 23.39], [9.001, 1.629, 21.38], [3.782, 2.985, 19.53], [3.684, 4.475, 18.153], [4.962, 2.108, 15.051], [5.484, 9.257, 13.921], [8.97, 1.896, 19.23], [9.022, 7.14, 19.296], [9.003, 8.129, 22.968], [9.005, 6.88, 21.383], [3.755, 6.832, 23.339], [5.503, 2.877, 22.966], [5.501, 1.628, 21.381], [0.253, 1.582, 23.333], [1.99, 1.873, 19.261], [7.252, 9.274, 23.391], [8.952, 5.828, 17.721], [5.501, 6.876, 21.383], [5.428, 3.12, 17.623], [9.004, 2.877, 22.966], [2.003, 8.13, 22.971], [1.978, 3.299, 17.774], [5.504, 5.668, 17.907], [0.254, 5.468, 21.868], [5.505, 9.599, 21.575], [3.754, 5.466, 21.866], [7.254, 1.582, 23.338], [0.285, 9.74, 18.206], [7.254, 5.465, 21.865], [2.002, 6.88, 21.386], [2.004, 2.878, 22.963], [7.255, 10.716, 21.864], [3.753, 4.024, 23.391], [8.862, 3.948, 15.196], [3.748, 8.212, 19.39], [5.456, 10.669, 15.428], [1.742, 8.838, 12.758], [0.28, 5.717, 19.626], [8.952, 3.318, 17.417], [6.047, 3.732, 12.906], [1.856, 8.483, 17.724], [8.611, 10.641, 14.134], [0.152, 2.997, 19.404], [4.243, 6.484, 14.608], [2.336, 0.588, 11.862], [9.457, 2.196, 13.789], [9.67, 7.056, 15.841], [4.467, 7.932, 12.031], [10.071, 9.12, 14.56], [3.575, 8.342, 14.088], [6.16, 5.673, 13.907], [5.961, 9.71, 12.046], [2.371, 5.49, 15.108]]}, "notes_on_the_results": {"known_limit": "Where our DFT code holds a lanthanide's 4f shell in the core, it uses pslibrary's PAW files with an added f projector. That projector was set by agreement with VASP, so a repeat in VASP isn't wholly independent. "}, "run_times": ["melt and quench of 2 cells with the learned potential PET-MAD, 64 runs (164 atoms): 2,231 to 6,120 s each on 4 vCPUs (AMD EPYC, Intel Xeon).", "r²SCAN relaxation in our DFT code, 128 runs (164 atoms): 119 to 1,340 s each on 16 vCPUs (AMD EPYC, Intel Xeon).", "HSE06 single point in our DFT code, 4 runs (164 atoms): 562 to 1,025 s each on 16 vCPUs (AMD EPYC, Intel Xeon)."]}